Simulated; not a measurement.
{"formula": "TiCo3Zn2", "space_group": "Cmmm", "property": "relaxed structure and formation energy", "method": {"name": "r²SCAN", "program": "dft", "known_error": "On magnetic metals in our tests, it missed measured formation enthalpies by 0.08 eV per atom and volumes by 2% on average. Its competing phases and elements may have used any of our builds. Put on one zero, their energies agreed within 0.13 meV per atom in nine of ten, but about one magnetic run in fifty ended in another state."}, "notes": ["A learned potential took the relaxation's first steps, and DFT finished it. No distortion of lower symmetry was looked for, except any that an order of spins or orbitals brings, so the crystal may be unstable against one.", "In our tests the cohesive energies of 22 transition metals missed by 0.4 eV per atom on average, and a compound carries its elements' errors in proportion.", "The states at the Fermi level are averaged over about 0.1 eV.", "A label such as Co1 counts that element's sites, in the structure's order.", "The formation energy is relative to ω-Ti (lower in r²SCAN than its usual form), ferromagnetic fcc Co (lower in r²SCAN than its usual form) and hcp Zn.", "Our list of phases has no other structure of this formula, so none was compared.", "r²SCAN puts the magnetic metals Cr, Fe and Co too low in energy beside many of their compounds, so one that has been made can seem unstable, most of all where that element is among its competing phases. In our tests, the formation energies of CoSb, Co₂P, Zr₂Co, HfCo₂, FeGe, FeSi and Cr₃Si lay about 0.1 to 0.2 eV per atom above measured ones, but those of Pt's alloys with Cr or Fe (CrPt₃, FePt, FePt₃ and Fe₃Pt) lay about as far below.", "r²SCAN can give a metal moments that are too large, or that the real one lacks, and can choose the wrong order."], "caution": "Some of these results are doubtful; see the notes after them.", "values": {"formation_energy_eV_per_atom": -0.159, "energy_above_hull_meV_per_atom": 53, "cohesive_energy_eV_per_atom": 3.79, "band_gap_eV": 0.0, "states_at_fermi_level_per_eV_per_atom": 0.29, "unenhanced_sommerfeld_coefficient_mJ_per_K2_per_mol_of_atoms": 0.69, "density_g_per_cm3": 8.09, "volume_Å3_per_atom": 12.16, "magnetic_order": "antiferromagnetic", "kind_of_order_is_decided_in_this_method": true, "net_moment_μB_per_formula_unit": 0.0, "dimensions_of_bonding": 3, "is_polar": false, "nearest_neighbours_Å": {"Co–Zn": 2.48, "Ti–Co": 2.49}, "neighbours": {"Ti": "8 Co (2 at 2.49, 4 at 2.51 and 2 at 2.55 Å), 4 Zn (2 at 2.85 and 2 at 2.88 Å) and 2 Ti at 3.01 Å", "Co1": "6 Zn (2 at 2.48, 2 at 2.51 and 2 at 2.54 Å), 2 Ti at 2.49 Å and 6 Co (1 at 2.76, 4 at 2.93 and 1 at 2.94 Å)", "Co2": "5 Zn (1 at 2.48, 3 at 2.51 and 1 at 2.52 Å), 3 Ti (2 at 2.51 and 1 at 2.55 Å) and 6 Co at 2.83 to 2.93 Å", "Zn1": "8 Co (4 at 2.51 and 4 at 2.54 Å), 2 Zn at 2.85 Å and 4 Ti at 2.88 Å", "Zn2": "8 Co (4 at 2.48 and 4 at 2.52 Å) and 6 Zn (2 at 2.85 and 4 at 2.94 Å)", "Zn3": "8 Co (2 at 2.48 and 6 at 2.51 Å), 2 Ti at 2.85 Å and 4 Zn (2 at 2.88 and 2 at 2.94 Å)"}, "lowest_mixture_of_other_formulas": [{"formula": "TiCo2Zn", "space_group": "Fm-3m", "share_of_atoms": 0.667, "formation_energy_eV_per_atom": -0.288, "structure_is_from": "the Materials Project"}, {"formula": "Co2Zn3", "space_group": "P4_132", "share_of_atoms": 0.278, "formation_energy_eV_per_atom": -0.069, "structure_is_from": "our own calculations"}, {"formula": "Co", "share_of_atoms": 0.056}], "energy_above_that_mixture_meV_per_atom": 53}, "structure": {"cell": {"a": 4.131, "b": 12.398, "c": 5.697}, "sites": [["Ti", "4i", 0, 0.1617, 0], ["Co", "4k", 0, 0, 0.2582], ["Co", "8n", 0, 0.3324, 0.2487], ["Zn", "2b", 0.5, 0, 0], ["Zn", "2c", 0.5, 0, 0.5], ["Zn", "4j", 0, 0.1693, 0.5]], "relaxed_in": "r²SCAN", "before_relaxation": {"source": "a calculated one from the Alexandria database", "space_group": "Cmmm", "cell": {"a": 4.105, "b": 12.312, "c": 5.761}, "sites": [["Ti", "4i", 0, 0.1611, 0], ["Co", "4k", 0, 0, 0.257], ["Co", "8n", 0, 0.3312, 0.2468], ["Zn", "2b", 0.5, 0, 0], ["Zn", "2c", 0.5, 0, 0.5], ["Zn", "4j", 0, 0.1681, 0.5]]}}, "notes_on_the_results": {"notes": ["The hull is built from a list of measured and predicted phases of these elements, in the same method. Most of those were relaxed by a learned potential and then loosely by DFT, which in a few left the potential's cell as it was. Where a further search of such a phase's structure and magnetic order ended lower and lowers the hull, that result counts.", "In its magnetic order, a distortion strains the crystal by up to 2.1% and shifts atoms by up to 0.01 Å, which is averaged out in the structure that is given.", "Its electrons could fill whole bands, but these overlap the next by at least 0.70 eV."]}, "run_times": {"relaxation_and_ground_state": ["The learned potential PET-OMat, first guess at the structure, which DFT may not use (12 atoms): 10 s on 4 vCPUs (AMD EPYC).", "r²SCAN single point (12 atoms, 72 k-points, spin-polarised): 6.0 min on 4 vCPUs (Intel Xeon).", "r²SCAN relaxation, 3 runs (spin-polarised, 6 steps): from 25 s (12 atoms, 270 k-points) to 69 s (24 atoms, 150 k-points) on 16 vCPUs, summing to 2.1 min.", "r²SCAN single point (12 atoms, 320 k-points, light settings): 13 s on 4 vCPUs (Intel Xeon).", "r²SCAN single point, 40 runs (spin-polarised): from 11 s (12 atoms, 320 k-points, light settings) to 88 s (24 atoms, 160 k-points, light settings) on 16 vCPUs, summing to 18 min.", "r²SCAN single point with band energies, 3 runs (24 atoms, 288 k-points, spin-polarised): from 45 s (bands at 20 k-points) to 93 s (bands at 222 k-points) on 16 vCPUs (AMD EPYC), summing to 3.1 min.", "Together these used 6.7 vCPU-hours."]}}